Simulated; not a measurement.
{"formula": "TaMo2B2", "space_group": "P4/mbm", "property": "vacancy", "of": {"defect": "Ta vacancy", "charge": 0}, "method": {"name": "r²SCAN supercell, relaxed in a fixed cell", "program": "dft", "known_error": "In 25 pure metals the vacancy's energy was 0.3 eV from the measured one on average and up to 1.1 eV off; no alloy or metallic compound was checked, and of magnetic compounds only two oxides, whose O vacancies were 0.3 and 0.9 eV too high."}, "notes": ["It is in a supercell of 80 atoms that repeats every 10.7 Å.", "In the compound the chemical potential of Ta is at most its element's, and wherever it is lower, the vacancy costs less by as much.", "The values leave out spin–orbit coupling."], "values": {"formation_energy_with_its_atom_put_in_its_element_eV": 1.85, "the_same_with_no_atom_moved_eV": 2.03, "element_as": "bcc Ta (space group Im-3m)", "change_of_net_moment_muB": 0.0}, "structure": {"cell": {"a": 6.093, "c": 3.172}, "sites": [["Ta", "2a", 0, 0, 0], ["Mo", "4h", 0.1741, 0.6741, 0.5], ["B", "4g", 0.3894, 0.8894, 0]], "relaxed_in": "r²SCAN", "starting_structure": "a calculated one from the Materials Project"}, "ground_state": {"method": "r²SCAN", "program": "dft", "energy_above_hull_meV_per_atom": 97, "magnetic_order": "none"}, "notes_on_the_results": {"notes": ["Relaxing moves the nearest atoms: 4 B by 0.05 Å inwards; 8 Mo by 0.03 Å inwards.", "A learned potential (PET-OMat) gave DFT its first guess, and found no other low minimum by pushing the atoms around this vacancy."]}, "run_times": {"this_property": ["The learned potential PET-OMat, relaxations of a supercell with a vacancy (79 atoms, 1 defect position): 33 s on 16 vCPUs (AMD EPYC).", "r²SCAN relaxation in a fixed cell, 2 runs (3×3×3 k-mesh, 4 steps): 13 s (80 atoms) and 35 s (79 atoms) on 16 vCPUs.", "r²SCAN single point, 4 runs (79 atoms): from 16 s (3×3×3 k-mesh) to 68 s (3×3×3 k-mesh, spin-polarised) on 16 vCPUs, summing to 2.5 min.", "r²SCAN single point, 2 runs (10 atoms): 8 s (216 k-points) and 24 s (1,536 k-points) on 4 vCPUs (Intel Xeon).", "Together these used 65 vCPU-minutes.", "Its runs, timed or not, include those on the perfect crystal, but not any shared ones behind its element's energy."]}}